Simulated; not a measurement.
{"formula": "Ba4ZnSn", "space_group": "C2/c", "property": "relaxed structure and formation energy", "method": {"name": "r²SCAN", "program": "dft", "known_error": "On alloys and other crystals with few anions or none in our tests, it missed measured formation enthalpies by 0.05 eV per atom and volumes by 1.5% on average. Its competing phases and elements may have used any of our builds. Put on one zero, their energies agreed within 0.13 meV per atom in nine of ten, but about one magnetic run in fifty ended in another state."}, "notes": ["A learned potential took the relaxation's first steps, and DFT finished it. No distortion of lower symmetry was looked for, except any that an order of spins or orbitals brings, so the crystal may be unstable against one.", "The values with spin–orbit coupling rest on a further run, with no atom moved and the spins started along c. All the others leave it out.", "The hull is built from a list of measured and predicted phases of these elements, in the same method. Most of those were relaxed by a learned potential and then loosely by DFT, which in a few left the potential's cell as it was.", "The states at the Fermi level are averaged over about 0.1 eV.", "A label such as Ba1 counts that element's sites, in the structure's order.", "The formation energy is relative to bcc Ba, hcp Zn and grey Sn.", "Our list of phases has no other structure of this formula, so none was compared.", "r²SCAN puts grey tin, the reference for Sn, about 0.1 eV per atom too far below white tin, the metal (against the real difference in Mehl et al., arXiv:2010.07168). So a metal's formation energy can be about 0.1 eV too high for each Sn atom, as our fit to measured intermetallics also finds, with a wide scatter. That changes its energy above the hull only where elemental Sn is a competing phase.", "r²SCAN can give a metal moments that are too large, or that the real one lacks, and can choose the wrong order."], "values": {"formation_energy_eV_per_atom": -0.379, "energy_above_hull_meV_per_atom": 80, "cohesive_energy_eV_per_atom": 2.53, "band_gap_eV": 0.0, "states_at_fermi_level_per_eV_per_atom": 0.43, "unenhanced_sommerfeld_coefficient_mJ_per_K2_per_mol_of_atoms": 1.0, "density_g_per_cm3": 4.34, "volume_Å3_per_atom": 46.81, "magnetic_order": "ferromagnetic", "kind_of_order_is_decided_in_this_method": true, "net_moment_μB_per_formula_unit": 0.98, "formation_energy_with_spin_orbit_eV_per_atom": -0.38, "band_gap_with_spin_orbit_eV": 0.0, "states_at_fermi_level_with_spin_orbit_per_eV_per_atom": 0.45, "dimensions_of_bonding": 3, "is_polar": false, "nearest_neighbours_Å": {"Ba–Zn": 3.49, "Ba–Sn": 3.63}, "neighbours": {"Ba1": "2 Zn at 3.61 and 3.62 Å, 2 Sn at 3.63 and 3.66 Å and 8 Ba at 4.01 to 4.73 Å", "Ba2": "2 Zn at 3.49 and 3.50 Å, 2 Sn at 3.63 and 3.65 Å and 7 Ba at 4.01 to 4.40 Å", "Zn": "8 Ba at 3.49 to 3.62 Å", "Sn": "8 Ba (4 at 3.63, 2 at 3.65 and 2 at 3.66 Å)"}, "shortest_distances_of_other_pairs_Å": {"Zn–Zn": 3.98}, "lowest_mixture_of_other_formulas": [{"formula": "Ba2Sn", "space_group": "Pnma", "share_of_atoms": 0.5, "formation_energy_eV_per_atom": -0.769, "structure_is_from": "the Materials Project"}, {"formula": "Ba2Zn", "space_group": "I4/mmm", "share_of_atoms": 0.5, "formation_energy_eV_per_atom": -0.149, "structure_is_from": "the Materials Project"}], "energy_above_that_mixture_meV_per_atom": 80}, "structure": {"cell": {"a": 10.948, "b": 15.55, "c": 7.965, "beta": 124.05}, "sites": [["Ba", "8f", 0.1246, 0.1799, 0.0918], ["Ba", "8f", 0.1984, 0.4434, 0.2672], ["Zn", "4e", 0, 0.0018, 0.25], ["Sn", "4e", 0, 0.6351, 0.25]], "relaxed_in": "r²SCAN", "before_relaxation": {"source": "a calculated one from the Alexandria database", "space_group": "C2/c", "cell": {"a": 11.005, "b": 15.808, "c": 7.953, "beta": 125.03}, "sites": [["Ba", "8f", 0.1248, 0.1832, 0.0949], ["Ba", "8f", 0.1989, 0.4456, 0.268], ["Zn", "4e", 0, 0.0009, 0.25], ["Sn", "4e", 0, 0.6352, 0.25]]}}, "run_times": {"relaxation_and_ground_state": ["The learned potential PET-MAD, first guess at the structure, which DFT may not use (12 atoms): 16 s on 4 vCPUs (AMD EPYC).", "r²SCAN single point, 2 runs (12 atoms): 17 s (60 k-points, light settings) and 38 s (16 k-points, spin-polarised) on 4 vCPUs (Intel Xeon).", "r²SCAN single point, 16 runs (spin-polarised): from 8 s (12 atoms, 60 k-points, light settings) to 86 s (24 atoms, 40 k-points, light settings) on 16 vCPUs, summing to 12 min.", "r²SCAN relaxation, 7 runs (spin-polarised): from 47 s (12 atoms, 160 k-points, 2 steps) to 18 min (48 atoms, 64 k-points, 9 steps) on 16 vCPUs (Intel Xeon), summing to 43 min.", "r²SCAN single point with band energies (12 atoms, 256 k-points, bands at 125 k-points, spin-polarised): 2.2 min on 16 vCPUs (Intel Xeon).", "r²SCAN single point with density of states (12 atoms, 36 k-points, 288-point k-mesh for the density of states, spin-polarised): 41 s on 16 vCPUs (Intel Xeon).", "r²SCAN+SOC single point with density of states (12 atoms, 36 k-points, 288-point k-mesh for the density of states): 2.6 min on 16 vCPUs (Intel Xeon).", "Together these used 16 vCPU-hours."]}}